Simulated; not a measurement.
{"formula": "BiFe2Si2O9", "space_group": "P1", "property": "refractive index and optical absorption", "method": {"name": "r²SCAN+U+rVV10 by independent particles, moved to HSE06's gap, without excitons, local fields, phonons or spin–orbit coupling", "program": "dft", "known_error": "We have no test on magnets, and in our tests on 54 other crystals with direct gaps over 1.2 eV, it missed the refractive index measured below the gap by 3% on average."}, "notes": ["In a magnet one shift for all transitions is crude, and those within an ion's own shell, which colour many such crystals, are missing. Local fields would lower the index and the absorption most for light polarised perpendicular to its layers. In our tests on four layered semiconductors, that index less the one within the layers was 0.2 to 0.6 too high, so a large birefringence may be half the real one, and a small one many times too small or of the wrong sign. If p, d or f levels of Bi form a band edge, spin–orbit coupling mixes them, which can brighten a weak or forbidden transition, though not one that parity forbids, and can shrink the spread between polarisations.", "The onsets share the error of HSE06's gap. In our tests on 44 magnetic insulators of 3d metals, HSE06 missed the measured gap, mostly an edge of absorption, by 0.7 eV on average, and was usually too wide.", "Coordinates of k are in the reciprocal axes of the conventional cell.", "The remaining notes are on the crystal's structure and ground state.", "In our tests on oxides, the gap in r²SCAN with a U missed measured ones by 0.5 eV on average, and was about as often too wide as too narrow.", "r²SCAN+U+rVV10 can choose the wrong magnetic order, or give one to a crystal that really has none."], "caution": "The crystal's structure or ground state is in some doubt; see the notes after the results.", "values": {"refractive_index_at_long_wavelengths": 2.06, "electronic_permittivity": 4.25, "refractive_index_at_589_nm": 2.26, "refractive_index_at_589_nm_by_polarisation": {"at 17° from c": 2.01, "at 57° from b": 2.23, "at 33° from b": 2.49}, "birefringence_at_long_wavelengths": 0.269, "birefringence_at_589_nm": 0.481, "abbe_number": null, "onset_of_direct_absorption_at_1_per_μm_eV": 2.28, "onset_above_band_gap_eV": 0.15, "onset_of_direct_absorption_at_10_per_μm_eV": 3.15, "direct_absorption_at_589_nm_per_μm": 0, "efficiency_of_an_ideal_solar_cell_0.5_μm_thick_by_direct_absorption_percent": 15.0}, "structure": {"cell": {"a": 5.147, "b": 5.186, "c": 7.639, "alpha": 95.53, "beta": 96.46, "gamma": 119.22}, "sites": [["Bi", "1a", 0, 0, 0], ["Fe", "1a", 0.4322, 0.7516, 0.2823], ["Fe", "1a", 0.7521, 0.4262, 0.2756], ["Si", "1a", 0.2155, 0.5515, 0.6498], ["Si", "1a", 0.5533, 0.2075, 0.6474], ["O", "1a", 0.0682, 0.7021, 0.148], ["O", "1a", 0.1315, 0.5085, 0.4372], ["O", "1a", 0.3927, 0.4009, 0.1324], ["O", "1a", 0.4022, 0.9069, 0.738], ["O", "1a", 0.4178, 0.4111, 0.7224], ["O", "1a", 0.4992, 0.1327, 0.4342], ["O", "1a", 0.6943, 0.0454, 0.1435], ["O", "1a", 0.7244, 0.7502, 0.4186], ["O", "1a", 0.9122, 0.3941, 0.7378]], "relaxed_in": "r²SCAN+U+rVV10 (U = 2.5 eV on Fe)", "starting_structure": "a calculated one from the Alexandria database"}, "ground_state": {"method": "r²SCAN+U+rVV10", "program": "dft", "energy_above_hull_meV_per_atom": 82, "magnetic_order": "ferrimagnetic", "kind_of_order_is_decided_in_this_method": false}, "notes_on_the_results": {"notes": ["Every transition is moved up by 1.08 eV, which makes the least direct gap 2.28 eV, as in HSE06. The band gap in HSE06 is 2.13 eV, and without a phonon or the flip of a spin nothing is absorbed between the two.", "The transition across r²SCAN+U+rVV10's least direct gap, at the zone-boundary point k = (0.5, 0, −0.5), is weak: its Kane energy 2|p|²/m is 0.20 eV, as a mean over polarisations. No transition at that point up to 3.0 eV higher has a mean Kane energy of 1 eV.", "Some polarisation reaches 1 per μm at 2.28 eV, and at 3.08 eV all of them do, a spread of 0.80 eV. The first polarisation lies at 3° from b and the last at 42° from c, 67° apart.", "Up to 9 eV, the mean ε₂, smoothed by 0.1 eV, has peaks of 1.2 at 2.4 eV, 2.4 at 3.7 eV, 3.2 at 5.3 eV and 3.7 at 7.4 eV.", "The mean index doesn't rise from 656 nm to 486, where it is 2.18 and 2.08, so it has no Abbe number.", "Sunlight (AM1.5G) offers 12.0 mA/cm² above the band gap of 2.13 eV, of which a film 500 nm thick on a mirror, with no reflection at its front, absorbs 9.0 by direct transitions. With only the radiative loss of a perfect absorber with that gap, a film's efficiency would be 15.0%.", "The remaining notes are on the crystal's structure and ground state.", "The crystal's relaxation began in space group Cm with 14 atoms in the primitive cell, and didn't keep that symmetry.", "The magnetic order is undecided, since the lowest states are too close to rank with confidence.", "The gap depends on the order: in r²SCAN+U+rVV10 and on the same k-points, another state, with opposed spins and no net moment, has a gap that is 0.15 eV wider.", "Against the structure on which the magnetic orders were first compared, the lowest one's relaxation shifts atoms by up to 0.12 Å."]}, "run_times": {"this_property": ["HSE06 single point with band energies (14 atoms, 48 k-points, bands at 5 k-points, spin-polarised): 40 s on 16 vCPUs (AMD EPYC).", "r²SCAN+U+rVV10 single point with independent-particle optics (14 atoms, 245 k-points, 105 bands, k·p interpolation between the k-points, spin-polarised): 2.0 min on 16 vCPUs (AMD EPYC).", "r²SCAN+U+rVV10 single point with independent-particle optics (14 atoms, 245 k-points, 1 k-point for the optics, 29 empty bands, spin-polarised): 83 s on 16 vCPUs (AMD EPYC).", "Together these used 65 vCPU-minutes."]}}